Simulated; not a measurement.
{"formula": "Sr2LaZn2As4", "space_group": "C2/m", "property": "orbital make-up of the electronic states", "method": {"name": "r²SCAN+rVV10, with Löwdin's projections of the states", "program": "our DFT code", "known_error": "In our tests on 61 crystals, our DFT code and VASP agreed within 0.05 eV on a centre and 1 point on a share nine times in ten, but another choice of orbitals often changes a share by 10 to 60% of itself, and typically moves a centre by 0.1 eV, or by 0.3 for an early metal's d and 0.7 for a metal's p."}, "notes": ["Our DFT code projects the states on free atoms' orbitals, made orthogonal by Löwdin's method, and our own script averages over energy, so counts and shares are approximate.", "A shell's centre is the mean energy of the middle 80% of its filled states, over all its element's atoms, and its marks are the means around their 10% and 90% points. Its count includes its share of the bonds, so a formally empty shell has one too.", "In our tests against measurement (in arXiv:1505.05245 and arXiv:2007.11150), r²SCAN put the d states of Zn and Cd 1.6 to 3.2 eV too high.", "Energies are from the Fermi level, and states are counted down to −12 eV, or −17 for La 5d, Zn 3d, As 4s and As 4p. A shell may have gaps between its marks, so its centre is a mean and needn't be a level. Weight in a distant band can pull a mark far out, and the centre too.", "Densities of states are of both spins, and are converged to about 5%, except beside narrow peaks and in dips. Those at the Fermi level are averaged over about 0.1 eV, so beside a steep edge they take in its tail.", "The rest of the states lies in shells that aren't named, such as most elements' outer s, or in no orbital, as between the atoms. Most metals' empty p shells aren't projected on, so their neighbours' counts and shares take in part of that weight.", "The empty d shell of Sr is projected on for the shares, and not for the counts.", "The d shells of Sr and La are wide enough to take in part of the neighbours' states, so their weight in the filled states and at the Fermi level can be too high.", "The f shell of La is empty in the free atom, so its count is mixed in from other states, and its weight in the filled states and at the Fermi level depends much on the projection."], "structure": {"cell": {"a": 15.744, "b": 4.245, "c": 7.129, "beta": 111.59}, "sites": [["Sr", "4i", 0.1389, 0, 0.5769], ["La", "2a", 0, 0, 0], ["Zn", "4i", 0.3287, 0, 0.0219], ["As", "4i", 0.208, 0, 0.1921], ["As", "4i", 0.4889, 0, 0.2918]], "relaxed_in": "r²SCAN+rVV10", "starting_structure": "a calculated one, made by putting other elements into a structure from the Materials Project or the Crystallography Open Database and relaxing it with the learned potential PET-OMat"}, "values": {"filled_shells": {"La 5d": {"electrons_per_atom": 2.2, "centre_eV": null, "lower_mark_eV": null, "upper_mark_eV": -1.0}, "La 4f": {"electrons_per_atom": 0.2, "centre_eV": -1.71, "lower_mark_eV": -5.1, "upper_mark_eV": -0.4}, "Zn 3d": {"electrons_per_atom": 10.0, "centre_eV": -7.63, "lower_mark_eV": -7.8, "upper_mark_eV": -7.5}, "As 4s": {"electrons_per_atom": 1.7, "centre_eV": -10.84, "lower_mark_eV": -11.6, "upper_mark_eV": -7.5}, "As 4p": {"electrons_per_atom": 4.4, "centre_eV": -2.64, "lower_mark_eV": -5.0, "upper_mark_eV": -1.2}}, "states_at_the_fermi_level_per_eV_per_atom": 0.26, "mean_states_per_eV_per_atom_in_ranges_from_the_fermi_level": {"−1.5 to 0 eV": 0.28, "−0.3 to 0 eV": 0.15, "0 to 0.3 eV": 0.26, "0 to 1.5 eV": 0.22}, "shares_at_the_fermi_level_percent": {"As 4p": 59, "La 5d": 18, "As 4s": 6, "Sr 4d": 5, "La 4f": 3, "Zn 3d": 1, "the rest": 8}, "states_at_the_fermi_level_per_eV_per_atom_of_its_element": {"Sr 4d": 0.059, "La 5d": 0.43, "La 4f": 0.072, "Zn 3d": 0.008, "As 4s": 0.035, "As 4p": 0.34}}, "ground_state": {"method": "r²SCAN+rVV10", "program": "our DFT code", "energy_above_hull_meV_per_atom": 44, "magnetic_order": "none"}, "notes_on_the_results": {"notes": ["Part of La 5d lies far down, among the s bands, which pull its lower mark down to −9.8 eV, and can pull its centre too, which comes out at −3.24 eV, so neither is given as a value.", "Within 1.5 eV of the Fermi level the density of states, per eV and atom and averaged over about 0.1 eV, is highest (0.75) at the lower end of that range. Within 1.5 eV of the Fermi level it is lowest (0.049) at +0.75 eV."]}, "run_times": {"this_property": ["Our DFT code, r²SCAN+rVV10 single point with density of states, 2 runs (9 atoms, 486 k-points, 2,560-point k-mesh for the density of states): 69 to 73 s each on 16 vCPUs (AMD EPYC).", "Of these, the runs added for the analysis of the shells (methods run: r²SCAN+rVV10) used 18 vCPU-minutes.", "Of these, the runs added for the analysis of the Fermi level (methods run: r²SCAN+rVV10) used 19 vCPU-minutes.", "A calculation may also rest on runs that weren't added for it."]}}